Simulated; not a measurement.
{"formula": "CoInTeO6", "space_group": "P312", "property": "Seebeck coefficient against doping and temperature", "of": {"carriers": "holes"}, "method": {"name": "Boltzmann equation at a constant relaxation time, on HSE06's bands with spin–orbit coupling", "program": "The DFT code and BoltzTraP2 26.3.1", "known_error": "In our only tests with gaps over 1 eV in r²SCAN, on three oxides and TiCoSb, whose gaps reach 2.2 eV, it fell short of all 14 measured coefficients, typically by a third. Our tests had bands that were fitted to HSE06's levels at fewer k-points."}, "notes": ["Each mass is that of one parabolic band with as many holes and the same conductivity or Seebeck coefficient.", "The values without an axis are for grains of all orientations side by side.", "While one sign of carrier conducts, the coefficient depends on how the relaxation time changes with energy, and not on its length. The second set of values has scattering in proportion to the density of states, which in doped crystals missed measurements by more, nearly always falling short, and sometimes had the wrong sign.", "Doping only moves the Fermi level in the static crystal's bands, which is crude at 10²¹ per cm³. Phonon drag and polarons are left out, and whether the crystal can be so doped or so heated isn't calculated.", "The remaining notes are on the crystal's structure and ground state.", "In a compound of low-spin Fe, Co or Ni without moments, the gap in r²SCAN+U can be too wide as well as too narrow."], "caution": "Some of these results are doubtful; see the notes after them.", "structure": {"cell": {"a": 4.982, "c": 4.623}, "sites": [["Co", "1a", 0, 0, 0], ["In", "1d", "1/3", "2/3", 0.5], ["Te", "1e", "2/3", "1/3", 0], ["O", "6l", 0.3301, 0.0239, 0.7729]], "relaxed_in": "r²SCAN+U (U = 2.3 eV on Co)", "starting_structure": "a guess, made by putting other elements into another crystal's structure, and relaxing or resizing it with learned potentials"}, "values": {"net_doping_per_cm3": [1e+18, 1e+19, 1e+20, 1e+21], "seebeck_coefficient_microvolt_per_K": {"300 K": [730, 531, 336, 163], "600 K": [821, 623, 425, 232], "900 K": [860, 662, 463, 266]}, "seebeck_coefficient_with_scattering_by_density_of_states_microvolt_per_K": {"300 K": [645, 447, 252, 84], "600 K": [754, 556, 358, 172], "900 K": [812, 614, 416, 223]}, "seebeck_coefficient_by_axis_microvolt_per_K": {"a": {"300 K": [740, 542, 347, 175], "600 K": [832, 634, 436, 241], "900 K": [864, 666, 468, 270]}, "c": {"300 K": [720, 522, 326, 150], "600 K": [809, 611, 413, 220], "900 K": [855, 656, 458, 262]}}, "conductivity_over_relaxation_time_1e18_per_ohm_m_s": {"300 K": [0.0084, 0.084, 0.83, 7.5], "600 K": [0.006, 0.06, 0.6, 5.6], "900 K": [0.0047, 0.047, 0.46, 4.4]}, "conductivity_over_relaxation_time_by_axis_1e18_per_ohm_m_s": {"a": {"300 K": [0.006, 0.06, 0.6, 5.6], "600 K": [0.0048, 0.048, 0.48, 4.6], "900 K": [0.0039, 0.038, 0.38, 3.7]}, "c": {"300 K": [0.013, 0.13, 1.3, 11], "600 K": [0.0085, 0.085, 0.84, 7.7], "900 K": [0.0063, 0.063, 0.62, 5.9]}}, "fermi_level_below_the_valence_band_top_eV": {"300 K": [-0.15, -0.09, -0.03, 0.05], "600 K": [-0.37, -0.25, -0.13, 0.0], "900 K": [-0.61, -0.44, -0.26, -0.07]}, "conductivity_mass_in_electron_masses": {"300 K": [3.4, 3.4, 3.4, 3.8], "600 K": [4.7, 4.7, 4.7, 5.0], "900 K": [6.0, 6.0, 6.1, 6.3]}, "seebeck_mass_in_electron_masses": {"300 K": [6.2, 6.2, 6.3, 6.9], "600 K": [6.3, 6.3, 6.3, 6.3], "900 K": [5.7, 5.7, 5.7, 5.6]}, "highest_power_factor_over_relaxation_time_1e10_W_per_m_K2_s": {"300 K": 20, "600 K": 30, "900 K": 31}, "doping_at_that_power_factor_per_cm3": {"300 K": 1e+21, "600 K": 1e+21, "900 K": 1e+21}, "seebeck_coefficient_at_that_power_factor_microvolt_per_K": {"300 K": 163, "600 K": 232, "900 K": 266}, "gap_of_these_bands_eV": 3.4}, "ground_state": {"method": "r²SCAN+U", "program": "dft", "energy_above_hull_meV_per_atom": 0, "magnetic_order": "none"}, "notes_on_the_results": {"notes": ["HSE06's levels were calculated at every k-point. A rough fit to them, from r²SCAN's bands, served only to choose the first of those k-points.", "The bands have a gap of 3.40 eV, against a gap of 1.67 eV in r²SCAN with spin–orbit coupling.", "Within 0.3 eV of their top, the valence bands have maxima at a point near k = (0.67, −0.33, 0.32) (2 valleys), at M (one valley, in one spin–orbit branch, 0.07 eV lower), at M (3 valleys, in one spin–orbit branch, 0.07 eV lower), at a point near k = (0.67, −0.33, 0.14) (2 valleys, in one spin–orbit branch, 0.16 eV lower) and further off at other points. Here k is in the reciprocal axes of the conventional cell. Valleys with a barrier of under 15 meV between them count as one. Where the coupling parts the spins, a valley that is named for a point may lie beside it. Where two bands cross, the interpolation can make the crossing look like a valley.", "The sums count the calculated bands' states within 1.2 eV of the band edges, with BoltzTraP2's limit on the Fermi function's argument (fd._FD_XMAX) set to 60. For the second set, our script finds the mean squared velocity at each energy in bins of 0.005 meV, on up to eight randomly shifted k-meshes.", "BoltzTraP2 interpolated the bands from 136 k-points that symmetry leaves distinct, and misses further points near the edges by about 1 meV. As a check, the sums were repeated with those further points in the interpolation, with other random shifts. That changes the given tables of Seebeck coefficients and conductivities by 1% or less, with a coefficient's size taken as at least 86 μV/K and at most 500.", "The highest power factor is sought among the dopings of 10¹⁷ to 10²¹ per cm³ that give the coefficient the carriers' own sign, and leave the Fermi level within 0.5 eV of the gap. At 300, 600 and 900 K it is still rising at one of those limits."]}, "run_times": {"this_property": ["r²SCAN single point, 2 runs (9 atoms): 6 s (5×5×5 k-mesh) and 9 s (8×8×8 k-mesh) on 4 vCPUs (AMD EPYC).", "r²SCAN single point with band energies, 2 runs (9 atoms, 5×5×5 k-mesh): 7 s (bands at 9 k-points) and 10 s (bands at 107 k-points) on 4 vCPUs (AMD EPYC).", "r²SCAN+SOC single point with band energies, 3 runs (9 atoms, 5×5×5 k-mesh): from 10 s (bands at 55 k-points) to 12 s (bands at 65 k-points) on 16 vCPUs (AMD EPYC), summing to 33 s.", "r²SCAN+SOC single point with band energies, 3 runs (9 atoms, 5×5×5 k-mesh): from 14 s (bands at 11 k-points) to 17 s (bands at 13 k-points) on 4 vCPUs (AMD EPYC), summing to 48 s.", "Gaussian-process model of a hybrid's correction to the bands, 4 runs: 1 to 2 s each on 4 vCPUs, summing to 6 s.", "HSE06+SOC single point with band energies, 3 runs (9 atoms, 4×4×4 k-mesh, light settings): from 1.8 min (bands at 14 k-points) to 1.9 min (bands at 18 k-points) on 16 vCPUs (AMD EPYC), summing to 5.4 min.", "HSE06+SOC single point with band energies, 3 runs (9 atoms, 4×4×4 k-mesh, light settings): from 73 s (bands at 16 k-points) to 5.8 min (bands at 88 k-points) on 16 vCPUs (Intel Xeon), summing to 12 min.", "BoltzTraP2, band interpolation and Boltzmann transport, 2 runs (9 atoms, 14 bands): 26 s (136 irreducible k-points) and 30 s (176 irreducible k-points) on 4 vCPUs (AMD EPYC).", "BoltzTraP2, band interpolation and search for valleys (9 atoms, 14 bands, 136 irreducible k-points): 5 s on 4 vCPUs (AMD EPYC).", "Together these used 4.9 vCPU-hours."]}}